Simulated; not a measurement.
{"formula": "ScAlCO", "space_group": "P6_3mc", "property": "point defect", "of": {"defect": "O vacancy"}, "method": {"name": "r²SCAN supercell at one k-point, searched from several starting structures in PBEsol, corrected for its size, and set against HSE06's band edges", "program": "VASP 6.6.1, with our DFT code for the band edges and the permittivity, and pydefect 0.10.1 for the correction", "known_error": "Seven anion vacancies' levels were 0.6 eV from measured ones on average; formation energies were 0.5 eV off for Schottky and Frenkel pairs, nearly all in halides, and a like calculation of neutral oxygen vacancies was 0.8 eV off."}, "notes": ["Charges from +2 to −2 were calculated, in a supercell of 72 atoms whose images lie 9.7 Å apart. There, at one mean-value k-point, away from Γ, VASP relaxed ten defect structures with PBEsol, and then, with r²SCAN, the best at each charge that the defect held. A relaxation stops, often at its first step in the second functional, once it is predicted to gain under 4 meV more in the first or 8 meV in the second, and that gain is counted. One that runs out of steps may have up to 50 meV left. The size correction (after Kumagai and Oba) uses a static permittivity of 13 to 22 by axis.", "The remaining notes are on the crystal's structure and ground state.", "The gap in r²SCAN is typically 20 to 30% too narrow, by our tests."], "caution": "Some of these results are doubtful; see the notes after them.", "structure": {"cell": {"a": 3.245, "c": 10.177}, "sites": [["Sc", "2b", "1/3", "2/3", 0], ["Al", "2a", 0, 0, 0.2167], ["C", "2b", "1/3", "2/3", 0.6381], ["O", "2a", 0, 0, 0.3932]], "relaxed_in": "r²SCAN", "starting_structure": "a calculated one from the Materials Project"}, "values": {"host_band_gap_eV": 2.17, "stable_charges": [1, 0], "further_charges_may_be_stable": true, "transition_levels": [{"charges": "+1/0", "above_valence_band_eV": 0.75, "below_conduction_band_eV": 1.43}], "formation_energy_with_fermi_level_at_valence_band_top_eV": {"+1": -0.06, "0": 0.69, "-1": 3.0}, "formation_energy_with_fermi_level_in_mid_gap_eV": 0.69, "growth_for_these_energies": {"favours_the_defect": "most", "chemical_potentials_from_elements_at_0_K_eV": {"O": -5.82}, "in_equilibrium_with": ["solid ScAl₃C₃ from the Materials Project", "solid ScAl₃ from the Materials Project", "solid Sc₂CO from our own calculations"]}, "opposite_growth": {"chemical_potentials_from_elements_at_0_K_eV": {"O": -5.1}, "in_equilibrium_with": ["elemental C", "solid Al₂O₃ from the Materials Project", "solid Sc₃AlO₆ from Alexandria"], "adds_to_formation_energy_eV": 0.72}, "unpaired_electrons": {"+1": 1, "0": 0}, "capture_of_a_carrier": {"charge_before": 1, "captures": "electron", "zero_phonon_line_eV": 1.43, "relaxation_energy_eV": 0.5, "mean_phonon_energy_meV": 54, "huang_rhys_factor": 9.3, "classical_barrier_to_nonradiative_capture_eV": 0.43, "emission_peak_if_radiative_eV": 0.93, "emission_width_at_300_K_eV": 0.44}}, "ground_state": {"method": "r²SCAN", "program": "our DFT code", "energy_above_hull_meV_per_atom": 0, "magnetic_order": "none"}, "notes_on_the_results": {"notes": ["Aligned by the mean electrostatic potential, HSE06's valence-band top lies 0.36 eV below r²SCAN's, and its conduction-band bottom 0.29 eV above r²SCAN's, whose gap is 1.52 eV with the supercell's settings. Unless it is said below, a deep level stays put while those edges move, so its depth changes by that edge's shift.", "No negative state was found to be stable in the gap (though the crossing (0/−1) lies only 0.13 eV inside the conduction band). It isn't clear whether one of its orbitals shifts with a band edge from r²SCAN to HSE06, which leaves its level (+2/+1) unsettled.", "At a charge of +2, its nearest Al (at first 1.80 Å away) moves about 0.2 Å outwards, and its 3 nearest Sc (at first 2.17 Å away) move about 0.15 Å outwards. At a charge of +1, with one unpaired electron and 63% of the atoms' spin on one Al, three Sc and three C, its nearest Al (at first 1.80 Å away) moves about 0.05 Å outwards, and its 3 nearest Sc (at first 2.17 Å away) move about 0.1 Å outwards. At a charge of 0, its nearest Al (at first 1.80 Å away) moves about 0.15 Å inwards, and its 3 nearest Sc (at first 2.17 Å away) move about 0.05 Å outwards.", "At a charge of +1 the defect can capture an electron from the conduction-band bottom, which frees 1.43 eV. The atoms then move, by 1.3 amu^½ Å in mass-weighted distance, and give 0.50 eV to phonons, so the emission peaks at 0.93 eV. Of that relaxation, 0.17 eV is the correction for the cell's size, mostly for the ions' polarisation beyond it. The motion and its forces are only those within the cell. By the forces that set off that motion, the phonons' mean energy is 54 meV, and so the Huang–Rhys factor is 9.3. That makes the band 0.39 eV wide at half its height in the cold, and 0.44 eV at 300 K. The two states' parabolas cross 0.43 eV up, which is the classical barrier to capture without light. Any error in HSE06's gap passes into these energies. Stiff modes rule the phonons' mean energy, so the Huang–Rhys factor is a lower bound. In our tests in GaN, this method's emission peaks were 0.15 to 0.9 eV too low.", "The energy at a charge of +2 turns on whether one of its orbitals shifts with a band edge from r²SCAN to HSE06, so neither that nor its levels are settled. Whether a charge more positive than +1 is stable isn't known, since that turns on an energy that this method can't give.", "These numbers aren't settled, and are only for information. With the Fermi level at the valence-band top, the formation energy came out at −0.28 eV at a charge of +2. Counted from the valence-band top, the runs put the level (+2/+1) at 0.23 eV.", "O₂ is taken as no richer than at 1000 K and 1 bar, and all else is at 0 K. With the Fermi level less than 0.06 eV above the valence-band top its energy is below zero, so it would form until it had pushed the Fermi level back.", "At a charge of −1, where it isn't stable, the last carriers may be the band's own, which only so small a cell holds near the defect."]}, "run_times": {"this_property": ["Our DFT code, r²SCAN single point (8 atoms, 147 k-points): 4 s on 4 vCPUs (Intel Xeon 6975P-C).", "Our DFT code, HSE06 single point with band energies (8 atoms, 147 k-points, bands at 2 k-points): 23 s on 16 vCPUs (AMD EPYC).", "Our DFT code, r²SCAN single point with band energies (8 atoms, 243 k-points, bands at 4 k-points): 5 s on 4 vCPUs (AMD EPYC).", "Our DFT code, r²SCAN DFPT Γ-point phonons, permittivity and Born charges with their ground state (8 atoms, 243 k-points, 576-point k-mesh for the density and further k-points of its own for the field's response): 21 s on 16 vCPUs (AMD EPYC).", "pydefect, finite-size charge corrections, 12 runs: 2 to 4 s each on 4 vCPUs (AMD EPYC), summing to 31 s.", "Its runs, timed or not, include those on the perfect crystal, and any on an element, but not those behind its hull of competing phases."]}}